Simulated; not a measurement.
{"material": "amorphous SiO₂/largely crystalline HfO₂ with an oxide layer of 75% Ac and 25% Y", "family": "dipole layers between amorphous silica and largely crystalline hafnia", "design": {"dopant": "Y", "codopant": "Ac", "share": 75}, "added_cations_1e14_per_cm2": {"Ac": 5.44, "Y": 1.81}, "method": "Learned potentials made this structure. NEP89 quenched the two films, and PET-MAD relaxed them, and then, with every mass set to 25 u, melted the middle of the stack at 5000 K, held it at 3200 K for 4.5 ps, cooled it to 1400 K in 9 ps and then to 100 K, and relaxed it. r²SCAN at 500 eV (PAW, Γ point, dipole correction) then relaxed it for up to 12 steps, towards 0.12 eV/Å. Atoms tagged 0 stayed where the potentials put them, and those tagged 2 moved as one body. The undoped stacks' and crystalline oxides' values were calculated beforehand in the DFT code, with the same PAW files. A threshold shift is the vacuum step of a blank, which is the same stack with a layer of HfO₂, less this stack's.", "check_against_measurements": "This method missed its check: for six elements, differences between mean shifts were 0.32 V off, where 0.25 was allowed and predicting no change gives 0.44. That supports a large change's direction, and not its size. The other quantities are unchecked. No measured shift was compared for Ac. Measured with Y alone, in other stacks: −0.14 V for 0.1 nm of its oxide, and −0.22 V for 0.7 nm (Zheng et al., IEEE Transactions on Electron Devices, 2022).", "limits": "There is no silicon channel, gate metal or fixed charge, and the layer was put at the interface by hand. The potentials have no explicit long-range electrostatics. PET-MAD's energies favour large dipoles more than r²SCAN's do, so it probably exaggerates differences between layers. The slab's free faces can set its gap. The melt's height is fixed by an assumed volume for each oxide, which the added thickness mostly repeats.", "note": "This is one small glass. Its step scatters from glass to glass by 0.6 to 1.2 V, depending on the layer, so only the mean of many is a prediction. A state's shares are as the DFT code divides it among the atoms, and another division would give other shares.", "zero_of_the_shifts": "The blank only adds HfO₂ to HfO₂, which should shift nothing, yet its vacuum step lies 0.26 ± 0.05 V from that of the stack with no layer, for an unknown cause. So the zero of these shifts is unsure by about that much, and those from the blank were mostly more negative than the measured ones.", "threshold_shift_of_all_cells_V": {"mean": -0.555, "standard_error": 0.07, "cells": 128, "mean_from_the_stack_with_no_layer": -0.291}, "r2SCAN": {"vacuum_step_hafnia_less_silica_eV": -1.274, "slab_gap_eV": 4.013, "highest_filled_state_shares": {"Si": 0.0, "O": 0.95, "Hf": 0.02, "Ac": 0.01, "Y": 0.01}, "lowest_empty_state_shares": {"Si": 0.0, "O": 0.51, "Hf": 0.46, "Ac": 0.03, "Y": 0.0}, "threshold_shift_V": -0.352, "largest_force_left_eV_per_angstrom": 0.062, "dopants": {"Ac": {"effective_coordination_number": 5.5, "oxygen_bond_angstrom": 2.535, "share_of_its_oxygens_on_Si": 0.32, "share_of_its_oxygens_on_Hf": 0.64}, "Y": {"effective_coordination_number": 5.2, "oxygen_bond_angstrom": 2.233, "share_of_its_oxygens_on_Si": 0.3, "share_of_its_oxygens_on_Hf": 0.8}}, "Si_O_Si_bridges": 45, "oxygens_on_one_Si": 7, "O_O_bonds": 0}, "structure_from_the_learned_potentials": {"cell_angstrom": [10.5, 10.5, 30.0], "elements": "Si Si O O Si O O Si O Si Si Si O O O O Si Si O O O O Si O O O O O Si O Si O O O O O Si O Si O Si O O O O O O O O O Si O Si Si Si Si O Si O O O O O Si Si O O O O O O Si O O O O O O Hf O O O O O Hf O O Hf O Hf O O Hf O O O Hf Hf O Hf Hf O O Hf O O O O Hf Hf O Hf Hf Hf O O O O Hf O O O O O O O Hf O Hf Hf O O Hf O O O O Hf Hf Hf O Hf O O Ac Ac O O O O O O Ac O Y O Ac O O O Y O Ac Ac", "tags": "10011110111001011101001010100101101010011100011111101000111000010011101011221221211222222111112112122221121222212121111222111111212221212121112211111111111111111111", "positions_angstrom": [[4.442, 7.482, 13.549], [10.06, 7.42, 6.419], [2.42, 7.739, 7.558], [3.754, 8.159, 9.912], [8.829, 0.911, 12.019], [0.646, 3.384, 9.66], [6.566, 5.748, 10.259], [6.4, 3.985, 6.966], [5.403, 10.121, 10.534], [2.841, 1.765, 11.957], [7.846, 0.92, 15.161], [7.18, 6.887, 6.113], [9.618, 8.591, 7.471], [4.35, 2.396, 11.777], [2.889, 2.609, 8.482], [0.758, 9.394, 9.959], [0.385, 3.378, 11.244], [7.358, 4.481, 9.725], [6.654, 5.325, 6.023], [10.494, 4.876, 11.941], [2.307, 5.9, 5.762], [6.117, 7.909, 5.382], [5.17, 3.668, 11.172], [0.992, 3.598, 6.956], [4.147, 4.316, 10.102], [8.722, 7.001, 5.554], [9.782, 7.357, 10.807], [6.251, 1.048, 8.53], [8.091, 9.01, 7.836], [6.579, 10.451, 15.345], [3.432, 8.661, 8.408], [2.262, 0.889, 10.717], [2.826, 1.19, 13.449], [0.709, 1.144, 8.403], [6.56, 3.23, 10.427], [4.889, 4.062, 7.535], [9.332, 5.879, 11.238], [2.571, 5.163, 8.236], [4.986, 8.916, 6.008], [5.587, 4.756, 12.308], [1.609, 0.146, 9.389], [6.121, 7.74, 11.26], [0.806, 8.001, 5.515], [0.138, 6.085, 7.18], [6.625, 2.439, 6.385], [9.147, 0.632, 16.175], [4.499, 8.319, 14.916], [1.84, 8.649, 15.81], [9.764, 2.282, 11.76], [8.906, 4.791, 10.119], [6.426, 6.227, 11.894], [2.778, 10.134, 8.401], [0.023, 8.782, 11.283], [1.266, 2.675, 8.291], [3.678, 4.028, 8.602], [6.469, 0.862, 6.905], [5.959, 6.822, 13.484], [4.853, 8.672, 11.0], [7.581, 0.969, 11.002], [7.447, 4.266, 8.165], [7.717, 10.283, 6.849], [4.834, 8.659, 7.614], [3.55, 8.438, 5.321], [6.752, 0.195, 9.839], [1.484, 5.181, 7.01], [7.299, 7.582, 7.599], [1.792, 3.077, 12.041], [7.771, 9.522, 9.333], [0.904, 8.373, 12.529], [5.354, 0.035, 5.98], [4.119, 8.685, 12.45], [2.321, 7.546, 5.943], [2.215, 0.705, 20.804], [10.298, 5.943, 14.978], [3.648, 4.387, 24.628], [6.093, 7.881, 24.676], [7.744, 0.963, 21.011], [6.413, 6.129, 22.864], [7.53, 0.882, 23.144], [7.896, 5.273, 16.099], [3.692, 6.126, 22.668], [2.375, 7.803, 21.086], [5.096, 4.907, 20.602], [8.946, 9.629, 22.667], [7.53, 4.38, 23.15], [8.9, 7.882, 24.624], [3.646, 0.882, 24.619], [2.281, 7.878, 23.145], [6.088, 0.877, 24.669], [2.471, 7.202, 17.246], [4.234, 0.486, 17.943], [2.548, 9.305, 18.897], [1.287, 9.38, 20.496], [8.396, 1.04, 13.584], [8.894, 0.884, 24.62], [4.345, 7.989, 17.407], [3.517, 6.26, 20.593], [10.194, 6.129, 24.253], [5.017, 7.519, 20.097], [2.281, 4.381, 23.15], [4.946, 9.627, 24.247], [6.412, 2.632, 22.861], [1.166, 9.63, 22.866], [2.333, 0.972, 18.663], [10.481, 4.616, 20.44], [6.092, 4.376, 24.679], [0.184, 4.424, 17.562], [8.94, 2.635, 22.667], [4.943, 6.128, 24.255], [2.278, 0.881, 23.148], [3.691, 2.637, 22.669], [9.447, 6.263, 20.686], [7.533, 7.879, 23.149], [4.348, 3.093, 20.686], [1.162, 6.129, 22.858], [1.399, 0.925, 16.841], [3.278, 2.829, 19.041], [8.895, 8.04, 16.445], [10.232, 2.314, 17.062], [8.898, 4.387, 24.625], [3.694, 9.627, 22.663], [1.161, 2.63, 22.858], [0.754, 2.301, 18.87], [8.528, 2.532, 18.351], [2.621, 4.361, 21.025], [0.108, 10.174, 19.018], [1.403, 4.152, 19.209], [4.171, 2.76, 15.758], [10.193, 9.629, 24.254], [6.573, 6.122, 19.782], [0.843, 7.877, 24.675], [0.837, 0.881, 24.677], [4.943, 2.63, 24.254], [7.714, 4.651, 20.914], [0.841, 4.377, 24.675], [2.495, 5.822, 15.939], [3.65, 7.88, 24.618], [4.731, 9.183, 18.827], [10.192, 2.63, 24.252], [9.591, 6.146, 16.931], [7.497, 2.492, 15.483], [8.025, 2.739, 20.231], [6.417, 9.628, 22.856], [8.94, 6.132, 22.667], [6.556, 7.6, 16.161], [3.933, 0.162, 15.345], [7.63, 7.527, 20.972], [3.284, 6.356, 13.439], [10.274, 8.041, 20.681], [9.554, 10.002, 11.776], [6.077, 2.643, 19.714], [6.622, 9.088, 18.32], [2.515, 3.835, 14.621], [8.519, 6.269, 18.866], [1.408, 7.211, 14.186], [5.952, 5.657, 17.985], [8.387, 9.523, 19.861], [8.085, 5.976, 12.323], [0.176, 3.039, 15.256], [0.545, 7.366, 17.787], [0.067, 9.429, 16.857], [2.624, 5.838, 18.838], [6.004, 3.37, 17.179], [8.805, 4.176, 14.195]]}, "structure_after_r2SCAN": {"cell_angstrom": [10.5, 10.5, 30.0], "elements": "Si Si O O Si O O Si O Si Si Si O O O O Si Si O O O O Si O O O O O Si O Si O O O O O Si O Si O Si O O O O O O O O O Si O Si Si Si Si O Si O O O O O Si Si O O O O O O Si O O O O O O Hf O O O O O Hf O O Hf O Hf O O Hf O O O Hf Hf O Hf Hf O O Hf O O O O Hf Hf O Hf Hf Hf O O O O Hf O O O O O O O Hf O Hf Hf O O Hf O O O O Hf Hf Hf O Hf O O Ac Ac O O O O O O Ac O Y O Ac O O O Y O Ac Ac", "tags": "10011110111001011101001010100101101010011100011111101000111000010011101011221221211222222111112112122221121222212121111222111111212221212121112211111111111111111111", "positions_angstrom": [[4.356, 7.479, 13.508], [10.06, 7.42, 6.419], [2.42, 7.739, 7.558], [3.757, 8.141, 9.893], [8.806, 0.956, 12.03], [0.622, 3.403, 9.638], [6.516, 5.78, 10.225], [6.4, 3.985, 6.966], [5.377, 10.136, 10.508], [2.817, 1.809, 11.948], [7.757, 1.029, 15.16], [7.18, 6.887, 6.113], [9.618, 8.591, 7.471], [4.34, 2.405, 11.747], [2.889, 2.609, 8.482], [0.739, 9.425, 9.947], [0.358, 3.414, 11.228], [7.343, 4.528, 9.718], [6.654, 5.325, 6.023], [10.451, 4.905, 11.914], [2.307, 5.9, 5.762], [6.117, 7.909, 5.382], [5.17, 3.678, 11.169], [0.992, 3.598, 6.956], [4.15, 4.328, 10.092], [8.722, 7.001, 5.554], [9.781, 7.417, 10.819], [6.251, 1.048, 8.53], [8.091, 9.01, 7.836], [6.508, 10.528, 15.339], [3.432, 8.661, 8.408], [2.254, 0.918, 10.706], [2.763, 1.252, 13.437], [0.709, 1.144, 8.403], [6.578, 3.264, 10.434], [4.889, 4.062, 7.535], [9.319, 5.938, 11.22], [2.571, 5.163, 8.236], [4.986, 8.916, 6.008], [5.598, 4.77, 12.29], [1.612, 0.159, 9.393], [6.137, 7.786, 11.226], [0.806, 8.001, 5.515], [0.138, 6.085, 7.18], [6.625, 2.439, 6.385], [9.042, 0.772, 16.194], [4.357, 8.321, 14.866], [1.741, 8.81, 15.811], [9.74, 2.315, 11.731], [8.887, 4.889, 10.069], [6.393, 6.265, 11.868], [2.778, 10.134, 8.401], [0.022, 8.841, 11.292], [1.266, 2.675, 8.291], [3.678, 4.028, 8.602], [6.469, 0.862, 6.905], [5.883, 6.848, 13.435], [4.843, 8.682, 10.982], [7.564, 0.981, 10.997], [7.447, 4.266, 8.165], [7.717, 10.283, 6.849], [4.834, 8.659, 7.614], [3.55, 8.438, 5.321], [6.743, 0.195, 9.845], [1.484, 5.181, 7.01], [7.299, 7.582, 7.599], [1.777, 3.13, 12.0], [7.765, 9.526, 9.327], [0.937, 8.461, 12.513], [5.354, 0.035, 5.98], [4.078, 8.68, 12.4], [2.321, 7.546, 5.943], [2.094, 0.91, 20.848], [10.248, 6.069, 14.968], [3.532, 4.587, 24.646], [5.977, 8.081, 24.694], [7.617, 1.168, 21.043], [6.297, 6.329, 22.882], [7.414, 1.081, 23.162], [7.808, 5.443, 16.099], [3.576, 6.326, 22.686], [2.254, 7.992, 21.116], [4.966, 5.104, 20.605], [8.83, 9.829, 22.685], [7.414, 4.58, 23.168], [8.784, 8.081, 24.643], [3.531, 1.082, 24.637], [2.165, 8.078, 23.164], [5.972, 1.077, 24.687], [2.395, 7.371, 17.244], [4.142, 0.719, 18.035], [2.448, 9.5, 18.945], [1.17, 9.57, 20.511], [8.335, 1.112, 13.578], [8.778, 1.083, 24.638], [4.206, 8.324, 17.336], [3.382, 6.449, 20.604], [10.078, 6.329, 24.271], [4.858, 7.705, 20.07], [2.165, 4.58, 23.168], [4.83, 9.827, 24.265], [6.296, 2.831, 22.88], [1.05, 9.83, 22.884], [2.208, 1.168, 18.684], [10.385, 4.856, 20.445], [5.976, 4.576, 24.697], [0.072, 4.583, 17.571], [8.824, 2.834, 22.686], [4.828, 6.328, 24.273], [2.162, 1.081, 23.166], [3.575, 2.837, 22.687], [9.301, 6.463, 20.68], [7.417, 8.079, 23.167], [4.197, 3.296, 20.679], [1.046, 6.328, 22.876], [1.29, 1.104, 16.871], [3.139, 3.061, 19.036], [8.821, 8.195, 16.429], [10.107, 2.454, 17.089], [8.782, 4.587, 24.643], [3.578, 9.827, 22.681], [1.045, 2.83, 22.876], [0.628, 2.485, 18.907], [8.389, 2.705, 18.377], [2.492, 4.556, 21.053], [0.013, 10.357, 19.029], [1.272, 4.344, 19.198], [4.044, 2.805, 15.767], [10.077, 9.828, 24.273], [6.429, 6.335, 19.755], [0.727, 8.077, 24.693], [0.721, 1.081, 24.695], [4.827, 2.83, 24.272], [7.593, 4.854, 20.916], [0.725, 4.577, 24.694], [2.434, 5.987, 15.947], [3.534, 8.08, 24.636], [4.615, 9.397, 18.835], [10.076, 2.83, 24.27], [9.499, 6.308, 16.896], [7.375, 2.594, 15.459], [7.872, 2.936, 20.241], [6.301, 9.828, 22.874], [8.824, 6.331, 22.685], [6.45, 7.778, 16.166], [3.814, 0.228, 15.382], [7.486, 7.715, 21.002], [3.194, 6.36, 13.393], [10.155, 8.231, 20.705], [9.542, 10.051, 11.793], [5.935, 2.85, 19.741], [6.502, 9.228, 18.356], [2.368, 3.914, 14.648], [8.395, 6.494, 18.863], [1.379, 7.323, 14.213], [5.806, 5.866, 17.978], [8.267, 9.716, 19.876], [8.055, 6.043, 12.277], [0.02, 3.163, 15.282], [0.467, 7.522, 17.768], [-0.025, 9.571, 16.867], [2.511, 6.034, 18.852], [5.867, 3.504, 17.176], [8.672, 4.305, 14.19]]}, "run_times": ["melt and quench of 2 cells with the learned potential PET-MAD, 64 runs (164 atoms): 2,298 to 8,428 s each on 4 vCPUs (AMD EPYC, Intel Xeon).", "r²SCAN relaxation, 128 runs (164 atoms): 363 to 3,059 s each on 16 vCPUs (AMD EPYC, Intel Xeon).", "HSE06 single point, 4 runs (164 atoms): 1,008 to 1,417 s each on 16 vCPUs (AMD EPYC, Intel Xeon)."]}